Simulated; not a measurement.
{"formula": "VMo3Ga2C2", "space_group": "P3m1", "property": "plasma frequency and Fermi velocity", "method": {"name": "r²SCAN", "program": "The DFT code and BoltzTraP2 26.3.1", "known_error": "In our tests on 28 metals, its plasma frequencies missed the measured ones by 13% in the median and were mostly too high, most of all in the magnets Fe and FeSn, at 1.7 and 2.6 times the measured."}, "notes": ["BoltzTraP2 interpolated the bands from 589 irreducible k-points. The sums over the Fermi surface are at 300 K, without spin–orbit coupling. The plasma frequency is Drude's, unscreened. All electrons are taken to have one mean free path λ, which isn't calculated. Correlations that make electrons heavier are left out.", "These are the figures of the magnetic order that is given, and can change much with that order."], "caution": "The crystal's structure or ground state is in some doubt; see the notes after the results.", "values": {"plasma_frequency_eV": 4.51, "rms_fermi_velocity_1e5_m_per_s": 4.42, "resistivity_times_mean_free_path_1e-16_ohm_m2": 11.3, "lowest_plasma_frequency_eV": 2.12, "highest_plasma_frequency_eV": 5.31, "resistivity_times_mean_free_path_along_best_axis_1e-16_ohm_m2": 8.36, "resistivity_times_mean_free_path_along_worst_axis_1e-16_ohm_m2": 39.1, "spin_polarisation_of_current_percent": 6}, "structure": {"cell": {"a": 3.02, "c": 13.03}, "sites": [["V", "1a", 0, 0, 0], ["Mo", "1a", 0, 0, 0.3196], ["Mo", "1b", "1/3", "2/3", 0.5025], ["Mo", "1b", "1/3", "2/3", 0.8284], ["Ga", "1a", 0, 0, 0.665], ["Ga", "1b", "1/3", "2/3", 0.1574], ["C", "1c", "2/3", "1/3", 0.411], ["C", "1c", "2/3", "1/3", 0.9207]], "relaxed_in": "r²SCAN", "starting_structure": "a calculated one from the Open Quantum Materials Database"}, "ground_state": {"method": "r²SCAN", "program": "dft", "energy_above_hull_meV_per_atom": 42, "magnetic_order": "ferromagnetic", "kind_of_order_is_decided_in_this_method": false}, "notes_on_the_results": {"notes": ["The plasma frequency is 5.31 eV in the ab plane and 2.12 along c, with a root mean square of 4.51.", "The resistivity times λ is 8.36 × 10⁻¹⁶ Ω m² in the ab plane and 39.1 along c, with a harmonic mean of 11.3.", "The mean plasma frequency is 3.28 eV for the majority spin and 3.10 eV for the minority spin, which add in squares. In these sums the two spins have 0.29 and 0.22 states per eV and atom, with root-mean-square velocities of 4.26 and 4.62 × 10⁵ m/s. With one relaxation time, the current's spin polarisation is 6%, in favour of the majority spin.", "The remaining notes are on the crystal's structure and ground state.", "The magnetic order is undecided, since the lowest states are too close to rank with confidence. DFT often gives a metal weak moments that the real one lacks, so this one's may not be real."]}, "run_times": {"this_property": ["r²SCAN single point with band energies, 5 runs (8 atoms, 1,024 k-points, spin-polarised): from 18 s (bands at 100 k-points) to 29 s (bands at 589 k-points) on 16 vCPUs (AMD EPYC), summing to 2.1 min.", "BoltzTraP2, band interpolation and Boltzmann transport, 3 runs (8 atoms, 12 bands): from 8 s (589 irreducible k-points) to 10 s (100 irreducible k-points) on 4 vCPUs (AMD EPYC), summing to 27 s.", "Together these used 36 vCPU-minutes."]}}